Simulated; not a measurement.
{"series": "Exchange of hydroxide, oxide or water for C₂H₆O₂, to give M(IV) with 1 × ethylene glycol, at a net charge of +2", "what_changes": "the element M", "about": "These values are gathered from the members' own records, and the series may have further members that aren't given here. A pair of members is compared in the methods that have both. The methods disagree on it if two put it in opposite orders, each by more than any stated margin, and it's otherwise too close to tell if one is within that margin. Signs are counted likewise. A percentage is null where the mean size is within the margin. Agreement between methods doesn't show that they're right.", "quantities": [{"quantity": "log₁₀ K of exchange, with 12 outer waters", "methods_and_checks": ["Single points in def2-TZVPD and SMD water, with any CCSD(T) in a local approximation (DLPNO) and near its basis limit, on B3LYP-D4's structures and vibrations of the lowest forms that a learned potential proposed, at 25 °C. Any CCSD(T) has ωB97M-V's outer waters. All methods share their arrangements, which scatter by about 6 kJ/mol a solute, so small differences between members may be chance. We found too few measured constants of this sort to check it. As a rough guide, this is the check of our binding constants. Against 553 binding constants that were measured, or follow from measured constants, ωB97M-V's values with 12 outer waters were 2.5 powers of ten off on average (50% of their mean size), with a mean error of +1.8.", {"for": ["Ti"], "about": "The local approximation can err more for a metal's oxo ions than for other species. On seven such reactions it was within 0.04 eV of canonical CCSD(T) for four, and off by 1.0, 2.2 and 2.3 powers of ten for the rest, the last being for HMnO₄'s pKa with no outer waters, which it puts at −2.0 against the canonical −4.3 (about 50% off)."}], "members": [{"member": "Ti", "note": "[TiO(H₂O)₅]²⁺ + C₂H₆O₂ ⇌ [TiO(C₂H₆O₂)(H₂O)₃]²⁺ + 2 H₂O.", "ωB97M-V": 1.9, "PBE0-D3(BJ)": 2.9, "r²SCAN-D4": 2.2, "CCSD(T)": 2.0}, {"member": "Zr", "note": "[Zr(OH)₂(H₂O)₆]²⁺ + C₂H₆O₂ ⇌ [Zr(C₂H₅O₂)(OH)(H₂O)₅]²⁺ + 2 H₂O.", "ωB97M-V": 0.9, "PBE0-D3(BJ)": 4.6, "r²SCAN-D4": 2.4, "CCSD(T)": 1.7}, {"member": "Hf", "note": "[Hf(OH)₂(H₂O)₆]²⁺ + C₂H₆O₂ ⇌ [Hf(C₂H₅O₂)(OH)(H₂O)₆]²⁺ + H₂O.", "ωB97M-V": 0.8, "PBE0-D3(BJ)": 1.0, "r²SCAN-D4": 0.1, "CCSD(T)": 1.0}], "agreement": {"margin": 0.5, "all methods": {"on_each_member's_sign": {"agree": 2, "disagree": 0, "too_close_to_tell": 1}, "on_each_pair's_order": {"agree": 1, "disagree": 1, "too_close_to_tell": 1}}, "PBE0-D3(BJ) against ωB97M-V": {"on_each_member's_sign": {"agree": 3, "disagree": 0}, "on_each_pair's_order": {"agree": 1, "disagree": 1, "too_close_to_tell": 1}, "mean_difference": 1.63, "mean_absolute_difference_as_percent_of_the_mean_size": 136.1, "mean_absolute_difference_in_changes_between_members_as_percent_of_their_mean_size": 318.2}, "r²SCAN-D4 against ωB97M-V": {"on_each_member's_sign": {"agree": 2, "disagree": 0, "too_close_to_tell": 1}, "on_each_pair's_order": {"agree": 1, "disagree": 0, "too_close_to_tell": 2}, "mean_difference": 0.367, "mean_absolute_difference_as_percent_of_the_mean_size": 69.4, "mean_absolute_difference_in_changes_between_members_as_percent_of_their_mean_size": 200.0}, "CCSD(T) against ωB97M-V": {"on_each_member's_sign": {"agree": 3, "disagree": 0}, "on_each_pair's_order": {"agree": 1, "disagree": 0, "too_close_to_tell": 2}, "mean_difference": 0.367, "mean_absolute_difference_as_percent_of_the_mean_size": 30.6, "mean_absolute_difference_in_changes_between_members_as_percent_of_their_mean_size": 63.6}}}, {"quantity": "log₁₀ K of exchange, with no outer waters", "methods_and_checks": ["Single points in def2-TZVPD and SMD water, with any CCSD(T) in a local approximation (DLPNO) and near its basis limit, on B3LYP-D4's structures and vibrations of the lowest forms that a learned potential proposed, at 25 °C. Each species' form was chosen by ωB97M-V, allowing for outer waters, and so needn't be its lowest without them, or in another method. We found too few measured constants of this sort to check it. As a rough guide, this is the check of our binding constants. Against 553 binding constants that were measured, or follow from measured constants, ωB97M-V's values with no outer waters were 9.3 powers of ten off on average (185% of their mean size), with a mean error of +9.3.", {"for": ["Ti"], "about": "The local approximation can err more for a metal's oxo ions than for other species. On seven such reactions it was within 0.04 eV of canonical CCSD(T) for four, and off by 1.0, 2.2 and 2.3 powers of ten for the rest, the last being for HMnO₄'s pKa with no outer waters, which it puts at −2.0 against the canonical −4.3 (about 50% off)."}], "members": [{"member": "Ti", "note": "[TiO(H₂O)₅]²⁺ + C₂H₆O₂ ⇌ [TiO(C₂H₆O₂)(H₂O)₃]²⁺ + 2 H₂O.", "ωB97M-V": 1.2, "PBE0-D3(BJ)": 1.1, "r²SCAN-D4": 0.8, "LC-ωPBE-D3(BJ)": 1.8, "CCSD(T)": 1.3}, {"member": "Zr", "note": "[Zr(OH)₂(H₂O)₆]²⁺ + C₂H₆O₂ ⇌ [Zr(C₂H₅O₂)(OH)(H₂O)₅]²⁺ + 2 H₂O.", "ωB97M-V": 1.3, "PBE0-D3(BJ)": 3.0, "r²SCAN-D4": 1.9, "LC-ωPBE-D3(BJ)": 2.3, "CCSD(T)": 2.1}, {"member": "Hf", "note": "[Hf(OH)₂(H₂O)₆]²⁺ + C₂H₆O₂ ⇌ [Hf(C₂H₅O₂)(OH)(H₂O)₆]²⁺ + H₂O.", "ωB97M-V": 0.2, "PBE0-D3(BJ)": 0.7, "r²SCAN-D4": 0.5, "LC-ωPBE-D3(BJ)": 0.2, "CCSD(T)": 0.4}], "agreement": {"margin": 0.5, "all methods": {"on_each_member's_sign": {"agree": 2, "disagree": 0, "too_close_to_tell": 1}, "on_each_pair's_order": {"agree": 1, "disagree": 0, "too_close_to_tell": 2}}, "PBE0-D3(BJ) against ωB97M-V": {"on_each_member's_sign": {"agree": 2, "disagree": 0, "too_close_to_tell": 1}, "on_each_pair's_order": {"agree": 1, "disagree": 0, "too_close_to_tell": 2}, "mean_difference": 0.7, "mean_absolute_difference_as_percent_of_the_mean_size": 85.2, "mean_absolute_difference_in_changes_between_members_as_percent_of_their_mean_size": 163.6}, "r²SCAN-D4 against ωB97M-V": {"on_each_member's_sign": {"agree": 2, "disagree": 0, "too_close_to_tell": 1}, "on_each_pair's_order": {"agree": 1, "disagree": 0, "too_close_to_tell": 2}, "mean_difference": 0.167, "mean_absolute_difference_as_percent_of_the_mean_size": 48.1, "mean_absolute_difference_in_changes_between_members_as_percent_of_their_mean_size": 90.9}, "LC-ωPBE-D3(BJ) against ωB97M-V": {"on_each_member's_sign": {"agree": 2, "disagree": 0, "too_close_to_tell": 1}, "on_each_pair's_order": {"agree": 2, "disagree": 0, "too_close_to_tell": 1}, "mean_difference": 0.533, "mean_absolute_difference_as_percent_of_the_mean_size": 59.3, "mean_absolute_difference_in_changes_between_members_as_percent_of_their_mean_size": 90.9}, "CCSD(T) against ωB97M-V": {"on_each_member's_sign": {"agree": 2, "disagree": 0, "too_close_to_tell": 1}, "on_each_pair's_order": {"agree": 2, "disagree": 0, "too_close_to_tell": 1}, "mean_difference": 0.367, "mean_absolute_difference_as_percent_of_the_mean_size": 40.7, "mean_absolute_difference_in_changes_between_members_as_percent_of_their_mean_size": 63.6}}}, {"quantity": "the product's shortest bond from the centre to that ligand, in Å", "methods_and_checks": ["B3LYP-D4 in C-PCM water, with no outer waters. Each species' form was chosen by ωB97M-V, allowing for outer waters, and so needn't be its lowest without them, or in another method."], "members": [{"member": "Ti", "note": "In [TiO(C₂H₆O₂)(H₂O)₃]²⁺.", "B3LYP-D4": 2.075}, {"member": "Zr", "note": "In [Zr(C₂H₅O₂)(OH)(H₂O)₅]²⁺.", "B3LYP-D4": 1.934}, {"member": "Hf", "note": "In [Hf(C₂H₅O₂)(OH)(H₂O)₆]²⁺.", "B3LYP-D4": 1.973}]}]}